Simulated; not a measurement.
{"formula": "BiTiS3", "space_group": "Pnma", "property": "magnetic moments under pressure", "method": {"name": "r²SCAN+rVV10, from cells of slightly less and more volume with the shape and atoms relaxed, at 0 K", "program": "dft", "known_error": "In our tests of r²SCAN on three strongly magnetic metals, the net moment's fall with pressure was within 12% of the measured one in two of them, but three times too small in YFe₂, and in 29 crystals whose d ln m/d ln V was 1 or more, another meta-GGA found no magnetic order in half, and typically differed by a factor of two in the rest."}, "notes": ["The values leave out spin–orbit coupling.", "The remaining notes are on the crystal's structure and ground state.", "Without a U, r²SCAN+rVV10 can turn an insulating sulfide or selenide with moments into a metal, as r²SCAN did GaV₄S₈ in our tests, though most such metals had no gap in HSE06 either.", "r²SCAN+rVV10 can give a metal moments that are too large, or that the real one lacks, and can choose the wrong order."], "caution": "The crystal's structure or ground state is in some doubt; see the notes after the results.", "structure": {"cell": {"a": 8.617, "b": 3.69, "c": 13.429}, "sites": [["Bi", "4c", 0.0094, 0.25, 0.1583], ["Ti", "4c", 0.1378, 0.25, 0.5412], ["S", "4c", 0.0083, 0.25, 0.3846], ["S", "4c", 0.1722, 0.25, 0.9879], ["S", "4c", 0.2869, 0.25, 0.7045]], "relaxed_in": "r²SCAN+rVV10", "starting_structure": "a calculated one from the Alexandria database"}, "values": {"log_moment_slope_with_log_volume": 0.43, "hydrostatic_bulk_modulus_GPa": 44.5}, "ground_state": {"method": "r²SCAN+rVV10", "program": "dft", "energy_above_hull_meV_per_atom": 36, "magnetic_order": "ferromagnetic", "kind_of_order_is_decided_in_this_method": false}, "notes_on_the_results": {"notes": ["With 2% less and more volume (steps of 0.02 in ln V), and the shape and atoms relaxed, in the same magnetic order, the pressure changes by +0.96 and −0.82 GPa, which is a bulk modulus of 44.5 GPa. Each 1% of volume changes a by 0.49%, b by 0.21% and c by 0.30%.", "The integral of the spin density's size, which is 0.24 μB per atom, changes by −0.90% when squeezed and by +0.82% when stretched, so d ln m/d ln V is 0.43. The net moment changes by −0.003 and 0.000 μB per formula unit.", "The remaining notes are on the crystal's structure and ground state.", "The magnetic order is undecided, since the lowest states are too close to rank with confidence."]}, "run_times": {"this_property": ["r²SCAN+rVV10 relaxation in a fixed cell, 8 runs (20 atoms, 220 k-points, spin-polarised): from 41 s (4 steps) to 84 s (6 steps) on 16 vCPUs (AMD EPYC), summing to 8.6 min."]}}